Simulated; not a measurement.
{"formula": "KVI4", "space_group": "P-1", "property": "relaxed structure and formation energy", "method": {"name": "r²SCAN+U+rVV10 (U = 1 eV on V)", "program": "our DFT code", "known_error": "On oxides and halides with a U in our tests, it missed measured formation enthalpies by 0.03 eV per atom and volumes by 2% on average. Its competing phases and elements may have used any of our builds. Put on one zero, their energies agreed within 0.13 meV per atom in nine of ten, but about one magnetic run in fifty ended in another state."}, "notes": ["A learned potential took the relaxation's first steps, and DFT finished it. No distortion of lower symmetry was looked for, except any that an order of spins or orbitals brings, so the crystal may be unstable against one.", "The values with spin–orbit coupling rest on a further run, with no atom moved and the spins started along c. All the others leave it out. In our tests on six compounds, our DFT code and VASP differed by 0.01 eV per atom on average in the coupling's effect on the formation energy.", "The hull is built from a list of measured and predicted phases of these elements, in the same method. Most of those were relaxed by a learned potential and then loosely by DFT, which in a few left the potential's cell as it was.", "The energies of the metals with a U, and of O₂, F₂ and Cl₂, each have a shift that is fitted to measured formation enthalpies.", "A label such as I1 counts that element's sites, in the structure's order.", "The crystal's structure is within 0.1 Å of space group C2/m.", "The formation energy is relative to bcc K, V's fitted energy and solid I₂.", "Our list of phases has no other structure of this formula, so none was compared.", "Its gap is called direct or indirect in the zone of the magnetic cell, which is twice as large as the crystal's primitive cell and folds its bands.", "In our tests on five chlorides and bromides, the gap in r²SCAN with a U was up to 1.5 eV too narrow.", "With spin–orbit coupling a gap in r²SCAN+U+rVV10 is usually too narrow, so it needn't be nearer the real one than the gap without.", "r²SCAN+U+rVV10 can choose the wrong magnetic order, or give one to a crystal that really has none.", "With a U, an order of the d orbitals can distort a crystal far more than it really does."], "caution": "Some of these results are doubtful; see the notes after them.", "values": {"formation_energy_eV_per_atom": -0.896, "energy_above_hull_meV_per_atom": 63, "band_gap_eV": 0.65, "gap_is_direct": false, "least_direct_gap_eV": 0.87, "density_g_per_cm3": 4.36, "volume_Å3_per_atom": 37.96, "magnetic_order": "antiferromagnetic", "kind_of_order_is_decided_in_this_method": false, "net_moment_μB_per_formula_unit": 0.0, "formation_energy_with_spin_orbit_eV_per_atom": -0.882, "band_gap_with_spin_orbit_eV": 0.41, "dimensions_of_bonding": 2, "is_polar": false, "nearest_neighbours_Å": {"V–I": 2.75, "K–I": 3.46}, "neighbours": {"K": "6 I (2 at 3.46, 2 at 3.47 and 2 at 3.48 Å)", "V": "6 I (2 at 2.75, 2 at 2.81 and 2 at 2.85 Å) [VI₆ octahedron, angles 85 to 95°]", "I1": "2 V at 2.81 and 2.85 Å (95° apart) and 1 K at 3.46 Å", "I2": "1 V at 2.75 Å and 2 K at 3.47 and 3.48 Å"}, "lowest_mixture_of_other_formulas": [{"formula": "VI2", "space_group": "P-3m1", "share_of_atoms": 0.5, "formation_energy_eV_per_atom": -0.774, "structure_is_from": "the Materials Project"}, {"formula": "KI3", "space_group": "Pnma", "share_of_atoms": 0.333, "formation_energy_eV_per_atom": -0.867, "structure_is_by_analogy": true}, {"formula": "KI", "space_group": "Fm-3m", "share_of_atoms": 0.167, "formation_energy_eV_per_atom": -1.693, "structure_is_from": "the Materials Project"}], "energy_above_that_mixture_meV_per_atom": 63}, "structure": {"cell": {"a": 4.156, "b": 7.004, "c": 8.567, "alpha": 106.71, "beta": 90.11, "gamma": 106.69}, "sites": [["K", "1a", 0, 0, 0], ["V", "1f", 0.5, 0, 0.5], ["I", "2i", 0.1205, 0.2365, 0.4185], ["I", "2i", 0.365, 0.7252, 0.188]], "relaxed_in": "r²SCAN+U+rVV10 (U = 1 eV on V)", "before_relaxation": {"source": "a calculated one from the Alexandria database", "space_group": "C2/m", "cell": {"a": 14.296, "b": 4.197, "c": 8.724, "beta": 107.34}, "sites": [["K", "2a", 0, 0, 0], ["V", "2d", 0, 0.5, 0.5], ["I", "4i", 0.1115, 0, 0.4241], ["I", "4i", 0.3738, 0, 0.1929]]}}, "notes_on_the_results": {"notes": ["The crystal's relaxation began in space group C2/m with 6 atoms in the primitive cell, and didn't keep that symmetry.", "Through its 6 I, V shares edges with 2 V. That count leaves out K.", "The strongest bonds, judged by their lengths, form layers, and the shortest contact between those is I–I at 3.97 Å.", "The magnetic order is undecided, since the lowest states are too close to rank with confidence.", "The gap depends on the order: in r²SCAN+U+rVV10 and on the same k-points, another state, with a net moment of 2.0 μB per formula unit, has a gap that is 0.07 eV narrower.", "Occupations of the d shells' natural orbitals, out of 1 for each spin, with U = 1 eV on V: V, majority 1.00, 0.99, 0.44, 0.29, 0.20 and minority 0.25, 0.21, 0.08, 0.05, 0.04.", "The electrons with a U may settle in several states, and this is the lowest that a search found in this cell. The orbitals with a U have less symmetry than the starting structure, and the atoms were free to follow."]}, "run_times": {"relaxation_and_ground_state": ["The learned potential PET-OMat, first guess at the structure, which DFT may not use (6 atoms): 7 s on 4 vCPUs (Intel Xeon).", "Our DFT code, r²SCAN+U+rVV10 single point, 13 runs (6 atoms): from 14 s (36 k-points, spin-polarised) to 32 s (48 k-points, spin-polarised) on 4 vCPUs (Intel Xeon), summing to 5.6 min.", "Our DFT code, r²SCAN+U+rVV10 single point, 15 runs (spin-polarised): from 7 s (12 atoms, 18 k-points, light settings) to 33 s (24 atoms, 18 k-points, light settings) on 16 vCPUs (Intel Xeon), summing to 4.3 min.", "Our DFT code, r²SCAN+U+rVV10 search for the lowest filling of the orbitals, 3 runs (spin-polarised, light settings): from 64 s (12 atoms, 8 k-points) to 3.4 min (6 atoms, 12 k-points) on 4 vCPUs (Intel Xeon), summing to 5.8 min.", "Our DFT code, r²SCAN+U+rVV10 relaxation, 5 runs (spin-polarised): from 19 s (6 atoms, 84 k-points, 4 steps) to 38 s (12 atoms, 90 k-points, 2 steps) on 16 vCPUs, summing to 2.2 min.", "Our DFT code, r²SCAN+U+rVV10 single point with band energies, 3 runs (12 atoms, spin-polarised): from 14 s (30 k-points, bands at 14 k-points) to 47 s (90 k-points, bands at 159 k-points) on 16 vCPUs (Intel Xeon), summing to 1.7 min.", "Our DFT code, r²SCAN+U+rVV10+SOC single point with band energies, 2 runs (12 atoms, 30 k-points): 79 s (bands at 14 k-points) and 84 s (with a search for the band edges over many further k-points) on 16 vCPUs (Intel Xeon).", "Together these used 3.7 vCPU-hours."]}}